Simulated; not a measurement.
{"formula": "YNiIn2", "space_group": "Cmcm", "property": "thermal expansion", "method": {"name": "the quasi-harmonic approximation to first order (Grüneisen's relation), by finite displacements in r²SCAN", "program": "The DFT code for the forces and stresses, with our own scripts for the phonons and their sums", "known_error": "In our test of r²SCAN on 24 metals, mostly elements, the mean coefficient near 300 K was typically 10% from the measured one, and nine in ten were within 27%, while along an axis r²SCAN and PBEsol differed by up to 7 × 10⁻⁶/K in seven metals, and by 17 in a layered one."}, "notes": ["The phonons are frozen waves at 2 special wavevectors, in supercells of up to 16 atoms, with the crystal pulled and pushed by up to 0.8%.", "The modes and the stiffness are kept as at 0 K, so above 300 K a real crystal's coefficient usually rises further than these do.", "The full quasi-harmonic approximation, which lets the crystal soften as it swells, is no surer than the first order. Here the full approximation takes each frequency as a straight line in the strain. In our test on seven cubic crystals, a fifth to a third of its rise over the first-order value came from that simplification.", "In our test, a finer set of wavevectors typically moved the Grüneisen parameter of a group of modes by under 0.1, but by up to 0.4, and its mean frequency by up to 6%.", "The listed modes are at the volume of 0 K, and their Grüneisen parameters are for pressure from all sides. A single mode's is less sure than a group's, above all at a low frequency.", "In a metal the axes are much less sure than their mean.", "Left out are defects, melting and other changes of phase, and any anharmonicity beyond the modes' shift with strain.", "A mean coefficient is over the directions, and at one temperature unless a range is named. The bulk moduli are Reuss's bound. Those at 0 and 300 K are the static lattice's at those temperatures' volumes, so they have only the softening that comes from swelling. The modes are grouped by frequency, and their Grüneisen parameters are weighted by heat capacity. Those, the thermal pressures and any compliances are at the volume of 0 K with zero-point motion, and the mean coefficient is the thermal pressure over three times the modulus there.", "Wavevectors q are in the reciprocal axes of the conventional cell. After ≡ comes the shortest equivalent one."], "caution": "Some of these results are doubtful; see the notes after them.", "structure": {"cell": {"a": 4.311, "b": 10.467, "c": 7.3}, "sites": [["Y", "4c", 0, 0.0674, 0.25], ["Ni", "4c", 0, 0.7876, 0.25], ["In", "8f", 0, 0.3553, 0.0496]], "relaxed_in": "r²SCAN", "starting_structure": "a measured one from the Crystallography Open Database"}, "values": {"mean_linear_expansion_at_300_K_1e-6_per_K": 13.5, "expansion_by_axis_at_300_K_1e-6_per_K": {"a": 13.3, "b": 11.3, "c": 15.9}, "thermal_pressure_by_axis_at_300_K_MPa_per_K": {"a": 3.8, "b": 3.1, "c": 3.8}, "compliances_at_0_K_per_TPa": {"S11": 12.6, "S22": 9.24, "S33": 13.8, "S12": -2.09, "S13": -7.47, "S23": -2.48}, "mean_linear_expansion_by_temperature_1e-6_per_K": {"100 K": 10.4, "200 K": 12.9, "300 K": 13.5, "400 K": 13.7, "500 K": 13.8, "700 K": 13.9, "1000 K": 14.0, "1300 K": null}, "mean_linear_expansion_from_300_to_1000_K_1e-6_per_K": 13.9, "fully_quasi_harmonic_expansion_at_300_K_1e-6_per_K": 14.6, "mean_gruneisen_parameter_at_300_K": 1.79, "mean_frequency_by_third_of_the_modes_cm-1": {"lowest": 83, "middle": 129, "highest": 176}, "gruneisen_parameter_by_third_of_the_modes": {"lowest": 1.8, "middle": 1.8, "highest": 1.9}, "part_of_mean_expansion_by_third_of_the_modes_1e-6_per_K": {"lowest": 4.5, "middle": 4.4, "highest": 4.6}, "thermal_pressure_at_300_K_MPa_per_K": 3.5, "zero_point_swelling_percent_of_volume": 0.39, "volume_at_300_K_Å3_per_atom": 20.86, "density_at_300_K_g_per_cm3": 7.51, "static_bulk_modulus_GPa": 88, "bulk_modulus_at_0_K_GPa": 87, "bulk_modulus_at_300_K_GPa": 84, "heat_capacity_at_constant_pressure_at_300_K_J_per_K_mol_atoms": 24.9, "specific_heat_at_300_K_J_per_g_K": 0.264, "electrons_part_of_heat_capacity_J_per_K_mol_atoms": 0.3, "calculated_wavevectors": [{"at": "q = (1, 0, 1/2) ≡ (0, 1, 1/2)", "percent_of_zone": 50.0, "modes_as_cm-1_and_gruneisen_parameter": [[78, 1.8], [78, 1.8], [82, 1.8], [82, 1.8], [83, 2.1], [83, 2.1], [87, 1.9], [87, 1.9], [97, 1.4], [97, 1.4], [127, 1.8], [127, 1.8], [141, 2.0], [141, 2.0], [148, 1.8], [148, 1.8], [150, 1.8], [150, 1.8], [169, 1.9], [169, 1.9], [180, 2.09], [180, 2.09], [198, 1.75], [198, 1.75]]}, {"at": "q = (1/2, 1/2, 1/2)", "percent_of_zone": 50.0, "modes_as_cm-1_and_gruneisen_parameter": [[72, 1.6], [72, 1.6], [82, 1.9], [82, 1.9], [87, 1.3], [87, 1.3], [96, 1.7], [96, 1.7], [102, 1.8], [102, 1.8], [122, 1.8], [122, 1.8], [143, 1.6], [143, 1.6], [149, 2.0], [149, 2.0], [162, 2.1], [162, 2.1], [165, 1.8], [165, 1.8], [187, 1.94], [187, 1.94], [197, 1.82], [197, 1.82]]}]}, "measured": ["Measured: volume 20.52 Å³/atom (diffraction)."], "ground_state": {"method": "r²SCAN", "program": "dft", "energy_above_hull_meV_per_atom": 0, "magnetic_order": "none"}, "notes_on_the_results": {"notes": ["The wavevectors were chosen by the learned potentials PET-OMAD and PET-MAD, which give 13.6 and 13.9 × 10⁻⁶/K for the mean coefficient at 300 K, on structures that the potentials relaxed and DFT didn't. In our tests such a set typically missed a denser one's mean coefficient by 1%, and one time in ten by 4%, and an axis by three times as much.", "By 1300 K its length along an axis has changed by over 1.7%, beyond which this first-order theory isn't trusted. At face value, and if the crystal stays solid, its mean coefficient is 14.1 × 10⁻⁶/K at 1300 K, which isn't counted as a result.", "No mode at these wavevectors has a negative Grüneisen parameter.", "In DFT the crystal has no imaginary mode at the wavevectors that were calculated for these numbers, near the volume that zero-point motion gives it. The electrons are smeared by 0.25 eV, which can hide an instability that comes from states near the Fermi level. The crystal is stable throughout the zone in the learned potentials PET-OMAD, PET-MAD and PET-OMat, on structures that the potentials relaxed and DFT didn't.", "A separate calculation of its harmonic spectrum, by frozen waves, found no imaginary mode at its own wavevectors."]}, "run_times": {"this_property": ["The learned potential PET-OMAD, relaxation, and quasi-harmonic phonons in supercells (8-atom unit cell): 1.7 min on 4 vCPUs (Intel Xeon).", "The learned potential PET-MAD, relaxation, and quasi-harmonic phonons in supercells (8-atom unit cell): 63 s on 4 vCPUs (Intel Xeon).", "The learned potential PET-OMat, relaxation, and quasi-harmonic phonons in supercells (8-atom unit cell): 99 s on 4 vCPUs (Intel Xeon).", "r²SCAN single point, 24 runs (8 atoms, 540 k-points): from 29 s to 41 s (526 eV cutoff) on 4 vCPUs (AMD EPYC), summing to 14 min.", "r²SCAN single point, 60 runs (16 atoms, 96 k-points): 16 to 26 s each on 16 vCPUs (AMD EPYC), summing to 20 min.", "Together these used 6.6 vCPU-hours."]}}